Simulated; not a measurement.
{"formula": "C6H9N3O5S", "space_group": "Cc", "property": "refractive index and optical absorption", "method": {"name": "r²SCAN+rVV10 by independent particles, moved to HSE06's gap, without excitons, local fields, phonons or spin–orbit coupling", "program": "dft", "known_error": "In our tests on three crystals of molecules or rare-gas atoms the refractive index was 6 to 9% too high, partly because their relaxed cells are denser than the measured ones."}, "notes": ["Local fields, which are strong in a molecule or a molecular ion, would lower the index most along its bonds, and can halve the birefringence, though they hardly changed a carbonate's.", "The nitrate ion also absorbs light near 4.1 eV, by an excitation within the ion, which a band gap leaves out (in water at 303 nm: Holliman et al., 2017, Sci. Rep. 7, 11105).", "The onsets rest on HSE06's gap, which is too narrow in such crystals, and leave out excitons, which lower a real edge and so take back much of that error, or reverse it. In our two tests, that gap lay 0.3 and 0.4 eV above the measured edge of absorption.", "Coordinates of k are in the reciprocal axes of the conventional cell.", "The remaining notes are on the crystal's structure and ground state.", "In a crystal of molecules, the gap in r²SCAN+rVV10 was typically 35 to 45% narrower than by G₀W₀ in our tests."], "values": {"refractive_index_at_long_wavelengths": 1.69, "electronic_permittivity": 2.87, "refractive_index_at_589_nm": 1.72, "refractive_index_at_589_nm_by_polarisation": {"at 24° from c": 1.58, "along b": 1.78, "at 41° from a": 1.8}, "birefringence_at_long_wavelengths": 0.197, "birefringence_at_589_nm": 0.216, "abbe_number": 33, "onset_of_direct_absorption_at_1_per_μm_eV": 5.31, "onset_above_band_gap_eV": 0.02, "onset_of_direct_absorption_at_10_per_μm_eV": 5.6, "direct_absorption_at_589_nm_per_μm": 0, "efficiency_of_an_ideal_solar_cell_0.5_μm_thick_by_direct_absorption_percent": 0.0}, "structure": {"cell": {"a": 14.135, "b": 8.091, "c": 8.401, "beta": 106.39}, "sites": [["C", "4a", 0, 0.004, 0], ["C", "4a", 0.0458, 0.1385, 0.5779], ["C", "4a", 0.0526, 0.1508, 0.021], ["C", "4a", 0.1428, 0.137, 0.6771], ["C", "4a", 0.15, 0.1508, 0.1178], ["C", "4a", 0.1959, 0.0094, 0.1966], ["H", "4a", 0.0176, 0.2634, 0.9631], ["H", "4a", 0.1765, 0.2494, 0.737], ["H", "4a", 0.1809, 0.392, 0.0521], ["H", "4a", 0.2068, 0.3574, 0.2566], ["H", "4a", 0.2719, 0.0139, 0.272], ["H", "4a", 0.2785, 0.2802, 0.146], ["H", "4a", 0.4017, 0.2124, 0.7819], ["H", "4a", 0.4246, 0.4991, 0.422], ["H", "4a", 0.5009, 0.0826, 0.8109], ["O", "4a", 0.0431, 0.4527, 0.6396], ["O", "4a", 0.2089, 0.4197, 0.4435], ["O", "4a", 0.313, 0.3943, 0.6883], ["O", "4a", 0.3261, 0.2364, 0.4869], ["O", "4a", 0.3878, 0.2095, 0.0923], ["N", "4a", 0.2063, 0.3031, 0.1419], ["N", "4a", 0.2841, 0.3484, 0.5404], ["N", "4a", 0.4464, 0.1267, 0.8568], ["S", "4a", 0.4781, 0.1751, 0.0502]], "relaxed_in": "r²SCAN+rVV10", "starting_structure": "a measured one from the Crystallography Open Database"}, "ground_state": {"method": "r²SCAN+rVV10", "program": "dft", "energy_above_hull_meV_per_atom": 354, "magnetic_order": "none"}, "notes_on_the_results": {"notes": ["Every transition is moved up by 1.17 eV, which makes the least direct gap 5.31 eV, as in HSE06. That is also its band gap, to within 0.02 eV.", "The transition across r²SCAN+rVV10's least direct gap, at the zone-boundary point k = (1, 0, 0), is weak: its Kane energy 2|p|²/m is 0.14 eV, as a mean over polarisations. The first transition at that point whose mean Kane energy is 1 eV or more lies 0.67 eV higher.", "Some polarisation reaches 1 per μm at 5.31 eV, and at 5.40 eV all of them do, a spread of 0.09 eV. The first polarisation lies along b and the last at 22° from a, 90° apart.", "Up to 12 eV, the mean ε₂, smoothed by 0.1 eV, has peaks of 5.3 at 6.3 eV and 5.7 at 6.7 eV.", "The remaining notes are on the crystal's structure and ground state.", "Another structure of this formula, in space group P2_1/c, made of separate C₆H₉ON₃ and SO₄ groups, lies 155 meV per atom below the crystal."]}, "run_times": {"this_property": ["HSE06 single point with band energies (48 atoms, 15 k-points, bands at 6 k-points): 36 s on 16 vCPUs (AMD EPYC).", "r²SCAN+rVV10 single point with independent-particle optics (48 atoms, 48 k-points, 24-point k-mesh for the optics, 198 bands, k·p interpolation between the k-points): 55 s on 16 vCPUs (AMD EPYC).", "r²SCAN+rVV10 single point with independent-particle optics (48 atoms, 48 k-points, 1 k-point for the optics, 72 empty bands): 33 s on 16 vCPUs (AMD EPYC).", "Together these used 33 vCPU-minutes."]}}